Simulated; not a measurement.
{"formula": "Ca6MnO8", "space_group": "Fm-3m", "property": "magnetocrystalline anisotropy and orbital moments", "method": {"name": "r²SCAN with spin–orbit coupling, in the projected form, by second variation", "program": "dft", "known_error": "On insulators with first-row d³ or high-spin d⁵ ions in our tests, it missed the measured anisotropy by up to 0.35 meV per magnetic atom. On eight of those in the DFT code, second variation missed by up to 0.13 meV, which was half of that crystal's measured value, and gave the wrong sign for one with a tiny anisotropy. r²SCAN has no unique form for spins that can tilt. On 60 random magnets with small cells, in the DFT code but with older PAW data and coarser k-meshes, the spin–orbit part in its multicollinear form, which we trust less, differed from the projected form's by a median of 21%, and had the other sign for 6. In the projected form, second variation came within 10% of self-consistent runs for 56 of the 58 of those that had both."}, "notes": ["These values belong to the calculated collinear order, which may well not be the real one, and another order would have others.", "Spin–orbit coupling is added to the collinear state by second variation. In r²SCAN the spin moments within atomic spheres are Mn ±2.63 μB. This calculation leaves out the U, so its moments and gap differ from the ground state's. Without spin–orbit coupling, and on a rough k-mesh, the gap is about 2.6 eV.", "The anisotropy is for 0 K, and includes the dipolar energy. We haven't tested the orbital moments against measurements.", "The remaining notes are on the crystal's structure and ground state.", "In our tests on oxides, the gap in r²SCAN with a U missed measured ones by 0.5 eV on average, and was about as often too wide as too narrow.", "r²SCAN+U can choose the wrong magnetic order, or give one to a crystal that really has none."], "caution": "Some of these results are doubtful; see the notes after them.", "structure": {"cell": {"a": 9.379}, "sites": [["Ca", "24d", 0, 0.25, 0.25], ["Mn", "4a", 0, 0, 0], ["O", "8c", 0.25, 0.25, 0.25], ["O", "24e", 0.2106, 0, 0]], "relaxed_in": "r²SCAN+U (U = 1.7 eV on Mn)", "starting_structure": "a calculated one, made by putting other elements into a structure from the Materials Project or the Crystallography Open Database and relaxing it with the learned potential PET-OMat"}, "values": {"anisotropy_constant_MJ_per_m3": -0.0053, "anisotropy_energy_meV_per_magnetic_atom": -0.0068, "easy_plane_at_right_angles_to": "c", "direction_is_clear_of_the_known_error": false, "orbital_moments_μB": {"spins along c": {"Mn": -0.014}, "spins along a": {"Mn": -0.014}}}, "ground_state": {"method": "r²SCAN+U", "program": "dft", "energy_above_hull_meV_per_atom": 19, "magnetic_order": "antiferromagnetic"}, "notes_on_the_results": {"notes": ["In the calculated order, spins are opposed in 2/3 of the Mn–Mn pairs at 6.63 Å and in none at 9.38 Å. The real crystal's pattern can be another.", "The spins come out lying in the plane at right angles to c. Along c they cost 0.0068 meV per magnetic atom more, so K = −0.0053 MJ/m³. K is less than semilocal functionals usually miss by in an insulator, so which direction is easier isn't settled. The order has less symmetry than the crystal, and this is for the domain whose spins are reversed by the shortest step along [011] and kept by that along [110].", "In meV per magnetic atom, the energy along a less that along c is made of +0.0008 from spin–orbit coupling in second variation and −0.0076 from the dipolar fields between the atoms (without a sample's shape). Half the change in each element's spin–orbit energy is Ca +0.0002, Mn +0.0008, O −0.0002. That splits what two elements cause together equally between them, and would add up to the first part if second order were exact.", "Orbital moments are means over a site's atoms, projected on orthogonalised (Löwdin) atomic orbitals, in second variation, and positive where parallel to the atom's spin.", "The dipolar part is summed over the spin density of the run without spin–orbit coupling. It leaves out each atom's field on itself, taking an atom to be all the points that lie nearest to it.", "In its projected form, r²SCAN sees the spin density only along the direction that is being tested, so a tilt of the spins away from that direction has no exchange field.", "The finest k-mesh has 256 points, with a smearing of 0.05 eV. The directions are compared by their free energies at that smearing. The PAW data and the cutoff, of 594 eV, are the defaults of the DFT code."]}, "run_times": {"this_property": ["r²SCAN single point (30 atoms, 32 k-points, spin-polarised): 14 s on 8 vCPUs (Intel Xeon).", "NumPy and SciPy, dipolar sum over the spin density: 14 s on 8 vCPUs (Intel Xeon).", "r²SCAN single point with force-theorem magnetic anisotropy, continued from the converged state, 2 runs (30 atoms, 32 k-points, spin-polarised): 57 s and 2.8 min (256-point k-mesh for the non-self-consistent bands) on 8 vCPUs (Intel Xeon).", "Together these used 34 vCPU-minutes."]}}